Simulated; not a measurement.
{"formula": "Mg3Ir", "space_group": "P6_3cm", "property": "surface energy and work function", "of": {"face": "(1 0 -1 1)", "terminations": ["MgIr, with 2 Mg at 0.18 Å beneath it as cut", "Ir, with 2 Mg at 0.22 Å beneath it as cut"]}, "method": {"name": "r²SCAN on a slab", "program": "dft", "known_error": "In our r²SCAN tests, work functions were 0.2 eV too low on average and up to 0.7 (37 faces of 16 crystals), and five elements' mean surface energies within 21% of measurement; compounds' are untested."}, "notes": ["The surface stress is rough: in our test on one face of a metal, it went from 0.8 to 1.9 N/m with the mesh and the thickness.", "The cut breaks 25.1 Mg–Mg (2.87 to 3.42 Å) and 17.9 Mg–Ir (2.64 to 3.10 Å) bonds per nm², for the two new faces together.", "The slab's two sides differ, so its energy and stress are their means, and any pair of numbers is in the order of the terminations.", "The slab is bare and stoichiometric. A learned potential (PET-OMat) chose its cut and starting positions, from which r²SCAN relaxed it, with its middle held. A reconstruction may have been missed, and no other thickness was tried.", "The values leave out spin–orbit coupling."], "structure": {"cell": {"a": 7.856, "c": 8.204}, "sites": [["Mg", "2a", 0, 0, 0], ["Mg", "4b", "1/3", "2/3", 0.1095], ["Mg", "6c", 0.2872, 0, 0.2368], ["Mg", "6c", 0.3714, 0, 0.8961], ["Ir", "6c", 0.3282, 0, 0.567]], "relaxed_in": "r²SCAN", "starting_structure": "a calculated one from the Materials Project", "slab": {"atoms": 48, "thickness_A": 10.5, "surface_cell": {"a": 7.86, "b": 11.36, "gamma": 69.8}}}, "values": {"mean_surface_energy_J_per_m2": 1.26, "work_function_eV": [3.74, 3.73], "mean_tensile_surface_stress_averaged_over_directions_N_per_m": 0.7, "outer_atoms_move_out_from_slab_middle_A": [{"Mg": -0.07, "Ir": -0.23}, {"Ir": -0.38}]}, "ground_state": {"method": "r²SCAN", "program": "dft", "energy_above_hull_meV_per_atom": 0, "magnetic_order": "none"}, "notes_on_the_results": {"notes": ["Another cut of this face gives 1.32 J/m², as the mean of its two sides."]}, "run_times": {"this_property": ["The learned potential PET-OMat, first guess at the structure, which DFT may not use (24 atoms): 11 s on 4 vCPUs (AMD EPYC).", "The learned potential PET-OMat, screening and relaxations of candidate slabs, 4 runs: from 97 s (at most 112 atoms, 1 face) to 7.2 min (at most 112 atoms, 9 faces) on 16 vCPUs (AMD EPYC), summing to 13 min.", "r²SCAN relaxation in a fixed cell, 4 runs (cell with vacuum): from 36 s (48 atoms, 25 k-points, 4 steps) to 5.1 min (96 atoms, 12 k-points, 5 steps) on 16 vCPUs (AMD EPYC), summing to 7.7 min.", "r²SCAN single point, 8 runs: from 25 s (24 atoms, 392 k-points) to 3.2 min (96 atoms, 20 k-points, cell with vacuum) on 16 vCPUs (AMD EPYC), summing to 12 min.", "Together these used 8.9 vCPU-hours.", "These runs were for 4 cuts of its faces together."]}}